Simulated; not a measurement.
{"formula": "Ba(OH)Br", "space_group": "Pnma", "property": "point defect", "of": {"defect": "Br vacancy"}, "method": {"name": "DD-RSH-CAM supercell at one k-point, with the atoms held where r²SCAN left them after a search in PBEsol, and corrected for its size", "program": "VASP 6.6.1, with our DFT code for the band gap and the permittivities, and pydefect 0.10.1 for the correction", "known_error": "Seven anion vacancies' levels were 0.2 eV from measured ones on average."}, "notes": ["Charges from +1 to −1 were calculated, in a supercell of 64 atoms whose images lie 11.6 Å apart. There, at one mean-value k-point, away from Γ, VASP relaxed six defect structures with PBEsol, and then, with r²SCAN, the best at each charge that the defect held. A relaxation stops, often at its first step in the second functional, once it is predicted to gain under 4 meV more in the first or 8 meV in the second, and that gain is counted. One that runs out of steps may have up to 50 meV left. The size correction (after Kumagai and Oba) uses a static permittivity of 7.3 to 12.3 by axis.", "In our tests on nine oxides of Zn, Cd or main-group metals, DD-RSH-CAM's gap was always wider than the measured one, by 0.7 eV on average. So this gap may be too wide, and levels may lie nearer one edge or both than is given.", "The remaining notes are on the crystal's structure and ground state.", "The gap in r²SCAN is typically 20 to 30% too narrow, by our tests."], "structure": {"cell": {"a": 7.606, "b": 4.391, "c": 10.523}, "sites": [["Ba", "4c", 0.1966, 0.25, 0.0919], ["O", "4c", 0.3612, 0.25, 0.4624], ["H", "4c", 0.2645, 0.25, 0.4032], ["Br", "4c", 0.4654, 0.25, 0.8227]], "relaxed_in": "r²SCAN", "starting_structure": "a calculated one from the Materials Project"}, "values": {"host_band_gap_eV": 7.54, "stable_charges": [1, 0, -1], "transition_levels": [{"charges": "+1/0", "above_valence_band_eV": 5.77, "below_conduction_band_eV": 1.77}, {"charges": "0/-1", "above_valence_band_eV": 6.62, "below_conduction_band_eV": 0.92}]}, "ground_state": {"method": "r²SCAN", "program": "our DFT code", "energy_above_hull_meV_per_atom": 0, "magnetic_order": "none"}, "notes_on_the_results": {"notes": ["VASP then ran DD-RSH-CAM on three of the defect's structures and on the perfect cell, with the atoms held. Those are the states that were stable in r²SCAN or might become so, and the hybrid hasn't tested any other charge. The valence-band top is the perfect cell's highest level, moved by r²SCAN's step from its k-point to the true top, and the gap of 7.5 eV is DD-RSH-CAM's by our DFT code. DD-RSH-CAM's share of exact exchange falls from 100% at short range to 33% at long range, which is the inverse of the crystal's electronic permittivity, and is half way between at 0.4 Å.", "As the Fermi level rises through the gap, the defect's charge goes from +1 to 0, then −1. (+1/0) lies 5.77 eV above the valence-band top and 1.77 eV below the conduction-band bottom. (0/−1) lies 6.62 eV above the valence-band top and 0.92 eV below the conduction-band bottom.", "Counting from the valence-band top, the study from r²SCAN's energies, in HSE06's gap of 5.7 eV, has (+1/0) at 4.52 eV; (0/−1) at 5.40 eV. That puts (+1/0) 1.23 eV and (0/−1) 0.34 eV below HSE06's conduction-band bottom.", "At a charge of +1, its 2 nearest H (at first 2.93 Å away) move about 0.15 Å outwards, and its 5 nearest Ba (at first 3.50 Å away) move about 0.2 Å outwards. At a charge of 0, with one unpaired electron and 70% of the atoms' spin on five Ba and two O, its 2 nearest H (at first 2.93 Å away) move about 0.1 Å inwards, and its 5 nearest Ba (at first 3.50 Å away) move by under 0.05 Å on average. At a charge of −1, its 2 nearest H (at first 2.93 Å away) move about 0.2 Å inwards, and its 5 nearest Ba (at first 3.50 Å away) move about 0.1 Å inwards."]}, "run_times": {"this_property": ["Our DFT code, r²SCAN DFPT permittivity and Born charges with their ground state (16 atoms, 36 k-points, further k-points of its own for the field's response): 15 s on 16 vCPUs (AMD EPYC).", "Our DFT code, RPA@r²SCAN dielectric matrix at one q-point with its ground state (16 atoms, 2 k-points, 1,466 empty bands, 150 eV screening cutoff): 43 s on 16 vCPUs (Intel Xeon).", "Our DFT code, DD-RSH-CAM single point (16 atoms, 20 k-points): 51 s on 16 vCPUs (Intel Xeon).", "Our DFT code, r²SCAN single point (16 atoms, 36 k-points): 8 s on 4 vCPUs (AMD EPYC).", "Our DFT code, HSE06 single point (16 atoms, 20 k-points): 41 s on 16 vCPUs (AMD EPYC).", "Our DFT code, r²SCAN single point with band energies (16 atoms, 72 k-points, bands at 4 k-points): 14 s on 4 vCPUs (AMD EPYC).", "Our DFT code, r²SCAN DFPT Γ-point phonons, permittivity and Born charges with their ground state (16 atoms, 36 k-points, further k-points of its own for the field's response): 35 s on 16 vCPUs (AMD EPYC).", "pydefect, finite-size charge corrections, 7 runs: 2 to 3 s each on 4 vCPUs, summing to 18 s.", "Its runs, timed or not, include those on the perfect crystal, and the semilocal search for the defect's structures."]}}